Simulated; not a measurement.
{"formula": "FeCo2Ir", "space_group": "Fm-3m", "property": "Bader charges", "method": {"name": "r²SCAN, with Bader's analysis of the density", "program": "our DFT code", "known_error": "In our tests on over 100 crystals, our DFT code's and VASP's mean charges of an element differed by 0.01 e in the median, and by about 0.3 e at most, in perchlorates, where our DFT code's match a calculation with all the electrons."}, "notes": ["A Bader charge is not an oxidation state: in a salt it's usually smaller, and in an alloy it also counts how the atoms share the space.", "Our own script averages the atoms' charges, and gives any maximum of the density on a bond between two like atoms of a non-metal or metalloid to those atoms.", "Electrons between the atoms, as in an electride, count as an atom's unless the density has a maximum there.", "The values leave out spin–orbit coupling.", "The remaining notes are on the crystal's structure and ground state.", "r²SCAN puts the magnetic metals Cr, Fe and Co too low in energy beside many of their compounds, so one that has been made can seem unstable, most of all where that element is among its competing phases.", "The magnetic orders were compared without spin–orbit coupling, which is strong on Ir, and can change which is lowest.", "r²SCAN can give a metal moments that are too large, or that the real one lacks, and can choose the wrong order."], "structure": {"cell": {"a": 5.829}, "sites": [["Fe", "4a", 0, 0, 0], ["Co", "8c", 0.25, 0.25, 0.25], ["Ir", "4b", 0.5, 0.5, 0.5]], "relaxed_in": "r²SCAN", "starting_structure": "a calculated one from the Alexandria database"}, "values": {"mean_charges_e": {"Fe": 0.51, "Co": 0.23, "Ir": -0.98}, "mean_basin_volumes_Å3": {"Fe": 10.5, "Co": 10.5, "Ir": 18.0}}, "ground_state": {"method": "r²SCAN", "program": "our DFT code", "energy_above_hull_meV_per_atom": 54, "magnetic_order": "ferromagnetic"}, "notes_on_the_results": {"notes": ["The remaining notes are on the crystal's structure and ground state.", "The crystal's relaxation began in space group Pmmn with 8 atoms in the primitive cell, and ended within 0.03 Å of the higher symmetry of space group Fm-3m."]}, "run_times": {"this_property": ["Our DFT code, r²SCAN single point with Bader charges (8 atoms, 864 k-points, spin-polarised): 47 s on 16 vCPUs (Intel Xeon)."]}}